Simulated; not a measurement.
{"material": "amorphous SiO₂/largely crystalline HfO₂ with an oxide layer of 50% Gd and 50% Nb", "family": "dipole layers between amorphous silica and largely crystalline hafnia", "design": {"dopant": "Nb", "codopant": "Gd", "share": 50}, "added_cations_1e14_per_cm2": {"Gd": 3.63, "Nb": 3.63}, "method": "Learned potentials made this structure. NEP89 quenched the two films, and PET-MAD relaxed them, and then, with every mass set to 25 u, melted the middle of the stack at 5000 K, held it at 3200 K for 4.5 ps, cooled it to 1400 K in 9 ps and then to 100 K, and relaxed it. r²SCAN in VASP at 420 eV (PAW, Γ point, dipole correction) then relaxed it for up to 12 steps, towards 0.12 eV/Å. Atoms tagged 0 stayed where the potentials put them, and those tagged 2 moved as one body. A threshold shift is the vacuum step of a blank, which is the same stack with a layer of HfO₂, less this stack's. The learned potential is poor for open 4f shells, so it melted Y in place of Gd, and only the DFT relaxation tells the two apart. There Gd is trivalent, with its 4f electrons held in the core, so their levels are left out of the gap. Our DFT code has no PAW file of Eu, Gd or Yb with 4f in the core, so VASP calculated these cells. The undoped ones are our DFT code's.", "check_against_measurements": "This method missed its check: for six elements, differences between mean shifts were 0.32 V off, where 0.25 was allowed and predicting no change gives 0.44. That supports a large change's direction, and not its size. The other quantities are unchecked. Measured with Gd alone, in other stacks: about −0.35 V from a cap of unknown dose, though +0.11 V without the gate's silicon overlayer (Caraveo-Frescas et al., Applied Physics Letters, 2012). No measured shift was compared for Nb.", "limits": "There is no silicon channel, gate metal or fixed charge, and the layer was put at the interface by hand. The potentials have no explicit long-range electrostatics. PET-MAD's energies favour large dipoles more than r²SCAN's do, so it probably exaggerates differences between layers. The slab's free faces can set its gap. The melt's height is fixed by an assumed volume for each oxide, which the added thickness mostly repeats.", "note": "This is one small glass. Its step scatters from glass to glass by 0.6 to 1.2 V, depending on the layer, so only the mean of many is a prediction. A state's shares are of its weight inside VASP's PAW spheres, and another division would give other shares.", "zero_of_the_shifts": "The blank only adds HfO₂ to HfO₂, which should shift nothing, yet its vacuum step lies 0.26 ± 0.05 V from that of the stack with no layer, for an unknown cause. So the zero of these shifts is unsure by about that much, and those from the blank were mostly more negative than the measured ones. This layer's mean shift is negative from the blank and positive from the stack with no layer, so the calculation doesn't show which way it moves a threshold.", "threshold_shift_of_all_cells_V": {"mean": -0.213, "standard_error": 0.074, "cells": 127, "mean_from_the_stack_with_no_layer": 0.05}, "r2SCAN": {"vacuum_step_hafnia_less_silica_eV": 0.589, "slab_gap_eV": 2.108, "highest_filled_state_shares": {"O": 0.93, "Si": 0.0, "Hf": 0.06, "Nb": 0.0, "Gd": 0.0}, "lowest_empty_state_shares": {"O": 0.17, "Si": 0.02, "Hf": 0.0, "Nb": 0.8, "Gd": 0.0}, "threshold_shift_V": -2.007, "largest_force_left_eV_per_angstrom": 0.066, "dopants": {"Gd": {"effective_coordination_number": 5.45, "oxygen_bond_angstrom": 2.291, "share_of_its_oxygens_on_Si": 0.2, "share_of_its_oxygens_on_Hf": 0.75}, "Nb": {"effective_coordination_number": 4.58, "oxygen_bond_angstrom": 1.93, "share_of_its_oxygens_on_Si": 0.4, "share_of_its_oxygens_on_Hf": 0.55}}, "Si_O_Si_bridges": 43, "oxygens_on_one_Si": 10, "O_O_bonds": 0}, "structure_from_the_learned_potentials": {"cell_angstrom": [10.5, 10.5, 30.0], "elements": "O O O O O O Si O O O O O Si Si O O Si O O Si O O Si Si O O O Si O Si Si O O O O O Si O O O Si O O Si Si Si O Si Si Si Si Si O O Si Si O O O O O Si O O Si O O O O O O O Hf O Hf Hf O Hf Hf Hf O Hf O O O O O O O Hf Hf O Hf Hf O O O O Hf O O O Hf O O O O Hf O O O O O Hf O O O Hf Hf Hf O Hf O O O Hf Hf O O O O O O O O O O Hf Hf O O O Hf O Nb O O O O Gd Gd O O Nb O O O O Gd Nb Gd O O Nb O O O O", "tags": "110111010000111101000011111101010110011010100010111110011111100110000001211121212222122121212111212211212112111221112111122221221122122221211122111111111111111111111111", "positions_angstrom": [[6.808, 2.344, 12.258], [3.182, 9.933, 13.312], [5.738, 10.232, 6.487], [5.266, 7.548, 11.289], [0.071, 0.712, 15.105], [6.194, 9.899, 13.23], [6.43, 6.566, 7.715], [2.318, 6.876, 11.871], [1.25, 0.537, 7.6], [0.655, 1.933, 5.48], [3.642, 8.702, 6.925], [6.142, 5.999, 9.237], [6.363, 2.163, 13.83], [4.87, 6.454, 10.159], [10.057, 1.371, 9.305], [4.638, 9.833, 15.323], [0.728, 7.141, 8.116], [2.345, 2.006, 9.534], [9.621, 7.134, 5.569], [8.644, 1.46, 8.454], [10.139, 5.967, 7.874], [3.02, 0.403, 5.807], [6.314, 7.321, 12.433], [1.184, 1.458, 14.23], [3.691, 5.499, 13.672], [7.338, 1.302, 14.846], [10.153, 7.03, 11.939], [3.031, 5.455, 12.192], [0.461, 9.756, 5.374], [5.883, 9.094, 14.627], [0.999, 1.764, 8.637], [4.117, 5.25, 10.962], [2.16, 6.698, 7.464], [0.936, 7.386, 9.69], [5.104, 1.704, 10.33], [4.944, 6.432, 7.001], [1.363, 0.512, 5.984], [7.626, 2.239, 9.552], [7.311, 0.132, 11.045], [7.773, 0.113, 8.228], [3.699, 1.083, 9.755], [8.379, 9.39, 6.058], [7.179, 9.096, 15.553], [7.14, 9.61, 7.115], [4.124, 10.233, 6.864], [3.674, 7.267, 7.636], [4.835, 1.584, 13.829], [10.28, 2.947, 6.464], [1.019, 7.601, 11.271], [7.604, 9.814, 12.4], [2.192, 10.275, 12.081], [6.694, 1.64, 10.758], [9.679, 4.376, 12.817], [0.056, 8.493, 7.521], [9.87, 8.713, 6.068], [3.863, 0.43, 14.404], [1.328, 1.039, 12.671], [1.119, 9.153, 11.686], [6.42, 3.485, 14.77], [2.268, 7.597, 15.963], [0.902, 3.039, 14.326], [9.252, 5.818, 6.517], [8.962, 2.128, 7.002], [6.923, 5.807, 12.503], [0.734, 4.294, 13.323], [9.746, 4.379, 5.873], [3.961, 7.389, 9.231], [6.796, 8.162, 7.778], [7.65, 5.815, 6.923], [4.055, 0.388, 8.358], [0.745, 3.134, 7.78], [3.166, 0.012, 10.833], [5.258, 6.713, 23.096], [10.378, 4.808, 19.053], [5.131, 0.716, 19.03], [6.845, 3.054, 20.576], [5.257, 2.829, 24.569], [7.254, 7.968, 20.354], [3.507, 4.125, 24.199], [1.788, 0.463, 19.51], [1.758, 2.83, 24.571], [7.009, 9.376, 24.196], [0.008, 0.347, 22.81], [7.008, 2.876, 22.614], [5.186, 1.695, 20.922], [5.26, 8.082, 24.567], [5.257, 0.022, 24.621], [5.276, 1.43, 17.14], [3.506, 2.875, 22.614], [1.668, 5.75, 19.199], [3.508, 9.376, 24.196], [8.717, 9.457, 20.915], [7.005, 4.126, 24.199], [10.465, 3.213, 20.442], [1.697, 9.411, 20.828], [3.16, 4.343, 18.739], [3.508, 0.348, 22.807], [3.699, 9.834, 19.389], [8.756, 6.712, 23.097], [0.011, 8.126, 22.61], [10.437, 10.08, 19.091], [8.842, 1.692, 20.871], [0.008, 9.373, 24.198], [1.746, 1.792, 21.06], [3.509, 5.598, 22.81], [3.34, 6.995, 18.856], [3.385, 1.881, 19.061], [1.757, 6.712, 23.094], [0.678, 2.266, 18.837], [8.272, 8.701, 18.543], [7.221, 6.44, 18.832], [8.758, 8.081, 24.568], [8.757, 0.022, 24.626], [8.44, 0.188, 19.353], [1.684, 4.327, 20.777], [5.274, 4.264, 20.332], [0.009, 2.873, 22.617], [7.859, 7.588, 16.99], [10.44, 8.376, 20.484], [3.434, 3.271, 20.525], [0.595, 7.495, 18.727], [5.259, 1.462, 23.096], [3.509, 8.125, 22.612], [1.757, 5.271, 24.622], [5.257, 5.272, 24.623], [7.013, 2.363, 16.806], [1.758, 1.462, 23.098], [8.759, 2.831, 24.571], [6.04, 6.87, 16.546], [6.468, 9.863, 19.685], [8.754, 5.272, 24.625], [7.006, 5.598, 22.809], [1.747, 6.903, 20.962], [7.011, 8.126, 22.611], [1.757, 8.08, 24.566], [7.01, 0.35, 22.808], [1.759, 0.021, 24.624], [3.409, 8.167, 20.481], [0.007, 4.126, 24.2], [1.94, 0.344, 17.473], [5.291, 7.3, 20.834], [8.896, 6.942, 20.984], [8.76, 1.463, 23.1], [0.005, 5.598, 22.811], [2.34, 5.84, 15.588], [1.449, 4.945, 16.906], [0.96, 5.628, 14.19], [8.42, 4.131, 20.136], [1.862, 4.29, 12.144], [0.964, 8.952, 17.155], [2.229, 2.669, 17.353], [9.127, 6.088, 16.99], [7.684, 8.164, 12.133], [8.834, 10.42, 15.385], [3.98, 5.084, 16.234], [8.373, 0.649, 17.07], [7.034, 1.825, 18.955], [8.81, 10.177, 13.365], [5.091, 5.67, 18.398], [8.584, 4.799, 18.208], [5.639, 5.489, 14.956], [5.658, 7.6, 13.917], [9.554, 8.845, 16.073], [8.845, 6.093, 12.914], [8.874, 3.287, 17.206], [8.522, 6.614, 14.534], [6.592, 4.195, 17.587], [2.613, 1.284, 15.042]]}, "structure_after_r2SCAN": {"cell_angstrom": [10.5, 10.5, 30.0], "elements": "O O O O O O Si O O O O O Si Si O O Si O O Si O O Si Si O O O Si O Si Si O O O O O Si O O O Si O O Si Si Si O Si Si Si Si Si O O Si Si O O O O O Si O O Si O O O O O O O Hf O Hf Hf O Hf Hf Hf O Hf O O O O O O O Hf Hf O Hf Hf O O O O Hf O O O Hf O O O O Hf O O O O O Hf O O O Hf Hf Hf O Hf O O O Hf Hf O O O O O O O O O O Hf Hf O O O Hf O Nb O O O O Gd Gd O O Nb O O O O Gd Nb Gd O O Nb O O O O", "tags": "110111010000111101000011111101010110011010100010111110011111100110000001211121212222122121212111212211212112111221112111122221221122122221211122111111111111111111111111", "positions_angstrom": [[6.937, 2.353, 12.216], [3.373, 9.95, 13.318], [5.738, 10.232, 6.487], [5.259, 7.516, 11.304], [0.392, 0.5, 15.026], [6.356, 9.898, 13.23], [6.43, 6.566, 7.715], [2.367, 6.768, 11.808], [1.25, 0.537, 7.6], [0.655, 1.933, 5.48], [3.642, 8.702, 6.925], [6.142, 5.999, 9.237], [6.598, 2.144, 13.814], [4.868, 6.44, 10.162], [10.058, 1.362, 9.292], [4.822, 9.827, 15.326], [0.728, 7.141, 8.116], [2.353, 1.979, 9.529], [9.621, 7.134, 5.569], [8.644, 1.46, 8.454], [10.139, 5.967, 7.874], [3.02, 0.403, 5.807], [6.374, 7.312, 12.398], [1.389, 1.434, 14.207], [3.843, 5.458, 13.613], [7.608, 1.259, 14.764], [10.215, 7.044, 11.93], [3.111, 5.373, 12.176], [0.461, 9.756, 5.374], [6.064, 9.083, 14.629], [0.999, 1.764, 8.637], [4.158, 5.184, 10.904], [2.16, 6.698, 7.464], [0.949, 7.417, 9.681], [5.145, 1.732, 10.307], [4.944, 6.432, 7.001], [1.363, 0.512, 5.984], [7.64, 2.266, 9.514], [7.347, 0.132, 10.989], [7.773, 0.113, 8.228], [3.737, 1.092, 9.76], [8.379, 9.39, 6.058], [7.381, 9.057, 15.523], [7.14, 9.61, 7.115], [4.124, 10.233, 6.864], [3.674, 7.267, 7.636], [5.067, 1.585, 13.844], [10.28, 2.947, 6.464], [1.095, 7.578, 11.276], [7.715, 9.793, 12.325], [2.352, 10.246, 12.101], [6.738, 1.646, 10.741], [9.79, 4.321, 12.778], [0.056, 8.493, 7.521], [9.87, 8.713, 6.068], [4.075, 0.446, 14.411], [1.531, 1.052, 12.635], [1.291, 9.106, 11.738], [6.733, 3.458, 14.741], [2.54, 7.589, 15.861], [0.952, 2.971, 14.335], [9.252, 5.818, 6.517], [8.962, 2.128, 7.002], [6.973, 5.788, 12.427], [0.828, 4.24, 13.344], [9.746, 4.379, 5.873], [3.961, 7.389, 9.231], [6.796, 8.162, 7.778], [7.65, 5.815, 6.923], [4.055, 0.388, 8.358], [0.745, 3.134, 7.78], [3.274, -0.019, 10.814], [5.652, 6.668, 23.017], [10.749, 4.758, 19.014], [5.519, 0.675, 18.977], [7.225, 2.992, 20.52], [5.652, 2.784, 24.49], [7.638, 7.943, 20.293], [3.902, 4.08, 24.12], [2.188, 0.418, 19.435], [2.152, 2.784, 24.493], [7.403, 9.331, 24.118], [0.402, 0.301, 22.732], [7.402, 2.83, 22.536], [5.594, 1.633, 20.853], [5.654, 8.036, 24.488], [5.652, -0.024, 24.542], [5.658, 1.383, 17.08], [3.9, 2.829, 22.535], [2.018, 5.722, 19.174], [3.902, 9.33, 24.118], [9.084, 9.421, 20.841], [7.4, 4.08, 24.12], [10.842, 3.163, 20.385], [2.079, 9.364, 20.733], [3.509, 4.323, 18.715], [3.902, 0.302, 22.728], [4.106, 9.811, 19.369], [9.15, 6.666, 23.018], [0.406, 8.08, 22.532], [10.805, 10.063, 19.047], [9.225, 1.647, 20.8], [0.402, 9.328, 24.119], [2.15, 1.744, 20.986], [3.903, 5.552, 22.731], [3.646, 6.991, 18.792], [3.777, 1.845, 19.001], [2.152, 6.666, 23.016], [1.063, 2.225, 18.792], [8.66, 8.68, 18.454], [7.614, 6.422, 18.766], [9.152, 8.035, 24.489], [9.152, -0.023, 24.547], [8.819, 0.151, 19.295], [2.05, 4.28, 20.733], [5.651, 4.185, 20.281], [0.403, 2.828, 22.538], [8.16, 7.545, 16.947], [10.81, 8.35, 20.438], [3.79, 3.224, 20.475], [0.924, 7.451, 18.693], [5.653, 1.417, 23.017], [3.903, 8.079, 22.533], [2.152, 5.226, 24.543], [5.652, 5.226, 24.545], [7.369, 2.341, 16.757], [2.152, 1.416, 23.02], [9.153, 2.785, 24.493], [6.317, 6.852, 16.544], [6.861, 9.821, 19.602], [9.148, 5.226, 24.546], [7.401, 5.552, 22.73], [2.134, 6.867, 20.906], [7.406, 8.081, 22.532], [2.152, 8.034, 24.487], [7.404, 0.304, 22.73], [2.153, -0.025, 24.545], [3.777, 8.137, 20.419], [0.401, 4.08, 24.122], [2.315, 0.281, 17.415], [5.67, 7.255, 20.713], [9.28, 6.918, 20.908], [9.154, 1.417, 23.021], [0.4, 5.552, 22.732], [2.59, 5.809, 15.52], [1.739, 4.924, 16.892], [1.095, 5.574, 14.185], [8.783, 4.078, 20.073], [1.971, 4.185, 12.17], [1.204, 8.931, 17.091], [2.619, 2.666, 17.286], [9.463, 6.076, 16.891], [7.722, 8.15, 12.019], [9.072, 10.329, 15.271], [4.239, 4.999, 16.182], [8.716, 0.602, 16.973], [7.42, 1.785, 18.877], [8.991, 10.116, 13.211], [5.437, 5.666, 18.423], [8.952, 4.766, 18.136], [5.908, 5.467, 14.948], [5.796, 7.606, 13.905], [9.778, 8.715, 15.934], [8.91, 6.024, 12.859], [9.236, 3.233, 17.098], [8.549, 6.52, 14.513], [6.942, 4.16, 17.519], [2.843, 1.368, 14.988]]}, "run_times": ["melt and quench of 2 cells with the learned potential PET-MAD, 64 runs (168 atoms): 2,176 to 6,065 s each on 4 vCPUs (AMD EPYC, Intel Xeon).", "r²SCAN relaxation in VASP, 128 runs (168 atoms): 936 to 8,833 s each on 16 vCPUs (AMD EPYC, Intel Xeon).", "HSE06 single point in VASP, 4 runs (168 atoms): 1,689 to 2,091 s each on 16 vCPUs (AMD EPYC)."]}